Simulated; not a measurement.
{"formula": "La2MnRh3Sn4", "space_group": "P-4m2", "property": "altermagnetism and spin splitting", "method": {"name": "r²SCAN", "program": "dft", "known_error": "Its classing of a given order agreed with a second analysis for all 137 antiferromagnets in our tests, so it is as sure as the calculated order and structure."}, "notes": ["In the calculated order, spins are opposed in half of the Mn–Mn pairs at 4.48 Å and in all at 6.34 Å. The real crystal's pattern can be another.", "The values leave out spin–orbit coupling.", "The remaining notes are on the crystal's structure and ground state.", "r²SCAN can give a metal moments that are too large, or that the real one lacks, and can choose the wrong order."], "values": {"is_altermagnet": false, "largest_spin_moment_within_a_sphere_μB": 3.98}, "structure": {"cell": {"a": 4.485, "c": 11.087}, "sites": [["La", "2g", 0, 0.5, 0.2543], ["Mn", "1a", 0, 0, 0], ["Rh", "1b", 0.5, 0.5, 0], ["Rh", "2g", 0, 0.5, 0.6271], ["Sn", "1c", 0.5, 0.5, 0.5], ["Sn", "1d", 0, 0, 0.5], ["Sn", "2g", 0, 0.5, 0.8627]], "relaxed_in": "r²SCAN", "starting_structure": "a calculated one from the Alexandria database"}, "ground_state": {"method": "r²SCAN", "program": "dft", "energy_above_hull_meV_per_atom": 55, "magnetic_order": "antiferromagnetic"}, "notes_on_the_results": {"notes": ["It isn't an altermagnet, since a translation takes one spin's atoms to the other's, which makes the two spins' bands the same at every k-point. None of the orders that were searched is one."]}}